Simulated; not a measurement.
{"formula": "ICl", "space_group": "P2_1/c", "property": "Bader charges", "method": {"name": "r²SCAN+rVV10, with Bader's analysis of the density", "program": "our DFT code", "known_error": "In our tests on over 100 crystals, our DFT code's and VASP's mean charges of an element differed by 0.01 e in the median, and by about 0.3 e at most, in perchlorates, where our DFT code's match a calculation with all the electrons."}, "notes": ["Sites are numbered by element in the order of the structure's list, and are given only where an element's atoms differ by 0.05 e or more.", "A Bader charge is not an oxidation state: in a salt it's usually smaller, and in an alloy it also counts how the atoms share the space.", "Our own script averages the atoms' charges, and gives any maximum of the density on a bond between two like atoms of a non-metal or metalloid to those atoms.", "The values leave out spin–orbit coupling.", "The remaining notes are on the crystal's structure and ground state.", "The gap of a halide in r²SCAN+rVV10 is typically 25 to 35% too narrow, by our tests."], "structure": {"cell": {"a": 8.884, "b": 8.109, "c": 7.385, "beta": 91.13}, "sites": [["I", "4e", 0.0254, 0.1176, 0.2571], ["I", "4e", 0.3116, 0.0218, 0.1151], ["Cl", "4e", 0.2347, 0.6942, 0.1214], ["Cl", "4e", 0.4015, 0.1979, 0.5963]], "relaxed_in": "r²SCAN+rVV10", "starting_structure": "a calculated one from the Materials Project"}, "values": {"mean_charges_e": {"I": 0.41, "Cl": -0.41}, "charges_of_unlike_sites_e": {"I1": 0.25, "I2": 0.57}, "mean_basin_volumes_Å3": {"I": 36.6, "Cl": 29.9}}, "ground_state": {"method": "r²SCAN+rVV10", "program": "our DFT code", "energy_above_hull_meV_per_atom": 0, "magnetic_order": "none"}, "run_times": {"this_property": ["Our DFT code, r²SCAN+rVV10 single point with Bader charges (16 atoms, 72 k-points): 19 s on 16 vCPUs (AMD EPYC)."]}}